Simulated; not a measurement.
{"formula": "Ac2RuO5", "space_group": "I4/m", "property": "Mössbauer parameters", "of": {"nucleus": "99Ru"}, "method": {"name": "r²SCAN", "program": "dft", "known_error": "In our tests its isomer shifts missed 11 measured ones by 0.06 mm/s on average, of a range of 1.9."}, "notes": ["The parameters are for atoms at rest. Velocities are for the γ ray of 89.4 keV. The coupling is eQVzz, for the excited level's tabulated quadrupole moment Q of +231 mb (Stone, IAEA, INDC(NDS)-0833, 2021).", "The hyperfine field rests on the calculated magnetic order, leaves out its orbital and dipolar parts, which can be as large, and isn't given as a value. In our tests on two oxides, with parallel spins, it was 0.9 and 2.9 times the measured one.", "The isomer shift is against Ru metal, from the density at the nucleus by a straight line that is fitted to the measured shifts of 11 sites. Four of those are complex ions, which we calculated in salts of our own choice. We haven't compared this nucleus's calculated couplings with measured ones.", "The gradients are those of the magnetic state, whose order, uneven filling of the orbitals or slight distortion can give a site a gradient or an asymmetry that the structure's symmetry forbids.", "The gradient at Ru depends on how its open d shell is filled, which spin–orbit coupling, left out here, can change. In our tests on four salts of Fe with nearly degenerate d orbitals, the splittings were mostly 1.6 to 3 times too large.", "The remaining notes are on the crystal's structure and ground state.", "The magnetic orders were compared without spin–orbit coupling, which is strong on Ru, and can change which is lowest.", "r²SCAN can choose the wrong magnetic order, or give one to a crystal that really has none."], "caution": "The crystal's structure or ground state is in some doubt; see the notes after the results.", "structure": {"cell": {"a": 9.194, "c": 6.145}, "sites": [["Ac", "8h", 0.1066, 0.315, 0], ["Ru", "4e", 0, 0, 0.321], ["O", "4d", 0, 0.5, 0.25], ["O", "16i", 0.0912, 0.8182, 0.2487]], "relaxed_in": "r²SCAN", "starting_structure": "a guess, made by putting other elements into another crystal's structure, and relaxing or resizing it with learned potentials"}, "values": {"sites": {"Ru": {"isomer_shift_mm_per_s": 0.2, "quadrupole_coupling_mm_per_s": 2.26, "Vzz_1e21_V_per_m2": 29.1, "asymmetry": 0, "Vzz_axis": "along c", "contact_hyperfine_field_T": null}}}, "ground_state": {"method": "r²SCAN", "program": "dft", "energy_above_hull_meV_per_atom": 0, "magnetic_order": "antiferromagnetic"}, "notes_on_the_results": {"notes": ["At Ru the calculation gives a contact hyperfine field of size 20.4 T.", "By Löwdin's projections, Ru's d orbitals hold 6.24 electrons, and dxy + dx²−y² − (dxz + dyz)/2 − dz² is −0.24, with z along the axis of Vzz. These counts move charge from anions to cations, so they compare only between sites with like neighbours, and to about 0.03 electron. A positive imbalance makes Vzz more positive, but uneven p orbitals, which aren't counted, often outweigh it.", "The remaining notes are on the crystal's structure and ground state.", "Without a U, the gap in r²SCAN of a compound with moments on an open d shell can be several times too narrow."]}, "run_times": {"this_property": ["r²SCAN single point with electric field gradients (32 atoms, 80 k-points, spin-polarised): 91 s on 16 vCPUs (Intel Xeon).", "r²SCAN single point (32 atoms, 80 k-points, spin-polarised): 2.4 min on 16 vCPUs (Intel Xeon).", "Together these used 62 vCPU-minutes."]}}